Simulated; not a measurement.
{"material": "amorphous SiO₂/largely crystalline HfO₂ with an oxide layer of 75% Sc and 25% V", "family": "dipole layers between amorphous silica and largely crystalline hafnia", "design": {"dopant": "V", "codopant": "Sc", "share": 75}, "added_cations_1e14_per_cm2": {"Sc": 5.44, "V": 1.81}, "method": "Learned potentials made this structure. NEP89 quenched the two films, and PET-MAD relaxed them, and then, with every mass set to 25 u, melted the middle of the stack at 5000 K, held it at 3200 K for 4.5 ps, cooled it to 1400 K in 9 ps and then to 100 K, and relaxed it. r²SCAN at 500 eV (PAW, Γ point, dipole correction) then relaxed it for up to 12 steps, towards 0.12 eV/Å. Atoms tagged 0 stayed where the potentials put them, and those tagged 2 moved as one body. The undoped stacks' and crystalline oxides' values were calculated beforehand in the DFT code, with the same PAW files. A threshold shift is the vacuum step of a blank, which is the same stack with a layer of HfO₂, less this stack's.", "check_against_measurements": "This method missed its check: for six elements, differences between mean shifts were 0.32 V off, where 0.25 was allowed and predicting no change gives 0.44. That supports a large change's direction, and not its size. The other quantities are unchecked. Measured with Sc alone, in other stacks: −0.05 V for a whole film of its oxide, with fixed charge taken out (Adachi et al., ECS Transactions 11(4), 157, 2007). No measured shift was compared for V.", "limits": "There is no silicon channel, gate metal or fixed charge, and the layer was put at the interface by hand. The potentials have no explicit long-range electrostatics. PET-MAD's energies favour large dipoles more than r²SCAN's do, so it probably exaggerates differences between layers. The slab's free faces can set its gap. The melt's height is fixed by an assumed volume for each oxide, which the added thickness mostly repeats.", "note": "This is one small glass. Its step scatters from glass to glass by 0.6 to 1.2 V, depending on the layer, so only the mean of many is a prediction. A state's shares are as the DFT code divides it among the atoms, and another division would give other shares.", "zero_of_the_shifts": "The blank only adds HfO₂ to HfO₂, which should shift nothing, yet its vacuum step lies 0.26 ± 0.05 V from that of the stack with no layer, for an unknown cause. So the zero of these shifts is unsure by about that much, and those from the blank were mostly more negative than the measured ones. This layer's mean shift is negative from the blank and positive from the stack with no layer, so the calculation doesn't show which way it moves a threshold.", "threshold_shift_of_all_cells_V": {"mean": -0.195, "standard_error": 0.083, "cells": 126, "mean_from_the_stack_with_no_layer": 0.074}, "r2SCAN": {"vacuum_step_hafnia_less_silica_eV": -1.78, "slab_gap_eV": 2.744, "highest_filled_state_shares": {"O": 0.95, "Si": 0.0, "Hf": 0.04, "Sc": 0.0, "V": 0.0}, "lowest_empty_state_shares": {"O": 0.27, "Si": 0.0, "Hf": 0.03, "Sc": 0.02, "V": 0.68}, "threshold_shift_V": 0.105, "largest_force_left_eV_per_angstrom": 0.113, "dopants": {"Sc": {"effective_coordination_number": 4.36, "oxygen_bond_angstrom": 2.041, "share_of_its_oxygens_on_Si": 0.5, "share_of_its_oxygens_on_Hf": 0.45}, "V": {"effective_coordination_number": 4.07, "oxygen_bond_angstrom": 1.731, "share_of_its_oxygens_on_Si": 0.0, "share_of_its_oxygens_on_Hf": 0.89}}, "Si_O_Si_bridges": 41, "oxygens_on_one_Si": 14, "O_O_bonds": 0}, "structure_from_the_learned_potentials": {"cell_angstrom": [10.5, 10.5, 29.0], "elements": "O O O Si O O O Si Si Si O O O O Si O O O O O O O O O O Si Si O O O Si Si O Si O O Si O O O Si Si Si O Si O O Si O O O O O O O O Si O Si O O Si Si O Si O Si Si O Si O O O Hf O O Hf O O Hf O O O Hf O O Hf Hf Hf O O Hf Hf O O O Hf Hf O O O O O O O Hf O Hf Hf Hf O O O O O O O Hf O O Hf O O Hf O Hf O O O Hf Hf O Hf O O O O O O O O Hf Hf O Sc V Sc O O O V O Sc O Sc O Sc O O O O Sc O O O O", "tags": "1001110110101101100000101001101011100010000010100111001000101100001101112212211111121222211122112122221221111212122211112211211111112121122221211111111111111111111111", "positions_angstrom": [[5.616, 6.113, 11.392], [8.244, 7.063, 5.128], [1.873, 1.411, 6.947], [3.678, 3.247, 12.259], [0.794, 5.398, 11.91], [2.417, 6.063, 10.025], [1.326, 9.439, 7.216], [7.193, 6.204, 10.986], [9.811, 2.702, 9.585], [7.905, 9.722, 8.423], [3.192, 3.197, 16.062], [9.821, 8.393, 6.406], [7.584, 7.76, 11.23], [2.097, 3.295, 12.742], [4.308, 3.884, 6.336], [2.997, 10.117, 12.265], [5.966, 2.998, 9.817], [9.495, 9.501, 8.753], [7.973, 9.884, 5.213], [5.726, 4.216, 5.613], [7.394, 2.097, 5.48], [3.8, 10.243, 7.441], [9.87, 3.654, 13.007], [7.485, 3.846, 7.53], [7.43, 5.839, 9.42], [7.238, 3.66, 5.917], [0.405, 1.994, 6.696], [0.53, 2.892, 10.682], [8.032, 5.273, 12.004], [1.698, 5.361, 7.683], [4.581, 7.191, 12.021], [2.68, 9.256, 8.064], [3.681, 3.716, 10.696], [2.686, 9.112, 11.076], [8.64, 1.832, 10.208], [7.784, 0.582, 7.543], [1.443, 4.853, 6.153], [3.001, 4.612, 5.642], [4.617, 1.957, 12.58], [8.394, 4.509, 5.138], [8.338, 4.94, 8.388], [3.43, 1.327, 7.337], [1.965, 6.646, 8.622], [0.536, 7.417, 8.679], [7.541, 9.346, 11.372], [4.382, 4.26, 7.94], [9.402, 4.252, 9.359], [0.031, 8.687, 7.809], [7.431, 8.528, 7.385], [2.364, 9.713, 9.605], [4.025, 8.165, 10.837], [6.372, 10.215, 12.162], [0.649, 3.451, 6.06], [0.347, 5.81, 5.349], [7.161, 9.936, 9.845], [4.195, 2.248, 6.249], [9.213, 5.822, 5.664], [9.158, 5.789, 7.291], [4.296, 4.214, 16.676], [9.852, 1.128, 5.816], [3.179, 6.339, 12.5], [0.675, 3.756, 12.042], [8.248, 0.815, 5.989], [3.086, 7.684, 8.004], [8.273, 8.459, 5.97], [10.147, 2.132, 8.092], [1.878, 6.486, 11.476], [4.48, 3.293, 9.304], [3.798, 1.894, 8.809], [8.792, 4.85, 13.385], [1.475, 8.047, 11.481], [9.513, 6.073, 14.131], [9.239, 0.966, 21.596], [5.316, 9.802, 22.297], [1.152, 4.805, 15.235], [4.042, 2.66, 23.494], [5.515, 6.123, 21.984], [8.221, 8.073, 18.501], [9.62, 7.887, 21.087], [9.678, 4.109, 19.157], [6.457, 8.818, 17.254], [2.082, 10.057, 16.977], [10.117, 5.843, 19.919], [2.935, 7.685, 23.241], [7.723, 9.512, 15.202], [1.147, 4.336, 21.801], [5.409, 2.59, 21.954], [7.869, 0.923, 23.132], [0.478, 6.332, 21.784], [5.544, 9.385, 20.104], [4.279, 7.852, 18.02], [3.01, 8.416, 16.492], [2.695, 4.339, 23.104], [3.496, 9.64, 23.689], [9.034, 3.803, 21.259], [7.194, 6.965, 20.884], [0.077, 2.534, 22.061], [4.508, 0.65, 19.524], [6.114, 8.071, 22.786], [6.964, 5.91, 23.482], [3.901, 4.243, 21.459], [6.43, 4.308, 21.577], [5.398, 2.502, 19.886], [8.829, 9.444, 23.095], [1.241, 8.28, 22.331], [7.712, 4.92, 16.644], [0.503, 2.712, 19.992], [5.989, 3.005, 14.015], [1.479, 0.364, 18.62], [8.09, 7.544, 22.656], [4.342, 9.556, 15.394], [9.238, 2.593, 23.614], [7.74, 3.863, 18.621], [1.564, 2.669, 23.666], [1.666, 6.094, 23.545], [1.219, 0.677, 22.126], [2.148, 6.041, 20.337], [6.288, 7.701, 19.05], [9.246, 3.388, 16.571], [5.82, 3.737, 16.194], [10.326, 9.773, 21.533], [3.969, 7.713, 21.583], [4.104, 4.227, 18.33], [5.911, 4.42, 19.349], [6.253, 10.48, 23.872], [5.935, 10.478, 16.303], [5.001, 6.209, 19.946], [2.773, 1.874, 19.237], [9.836, 8.268, 16.65], [3.143, 7.644, 19.62], [2.333, 3.894, 19.749], [9.507, 5.746, 17.461], [8.001, 4.236, 22.98], [0.08, 9.679, 19.507], [6.532, 0.862, 21.568], [1.187, 4.237, 18.164], [4.026, 5.684, 16.048], [6.763, 2.675, 23.462], [9.394, 5.969, 22.992], [3.919, 0.864, 21.618], [4.12, 5.951, 23.503], [10.104, 7.559, 18.772], [2.794, 1.059, 23.265], [4.881, 0.814, 17.656], [4.638, 10.078, 13.331], [9.208, 1.65, 16.478], [1.262, 3.297, 16.428], [2.883, 9.735, 19.637], [7.665, 6.852, 15.845], [7.339, 2.28, 12.737], [8.069, 8.346, 16.451], [5.032, 8.079, 13.247], [6.859, 1.659, 10.864], [6.469, 5.865, 17.948], [2.871, 5.494, 14.498], [7.793, 0.991, 17.078], [7.988, 0.476, 13.594], [4.412, 4.229, 13.414], [0.262, 1.478, 17.304], [8.811, 9.949, 12.134], [9.401, 1.258, 14.87], [0.116, 6.496, 15.658], [1.977, 7.306, 15.187], [6.061, 1.082, 14.623], [7.628, 4.318, 14.469], [1.605, 7.631, 18.184]]}, "structure_after_r2SCAN": {"cell_angstrom": [10.5, 10.5, 29.0], "elements": "O O O Si O O O Si Si Si O O O O Si O O O O O O O O O O Si Si O O O Si Si O Si O O Si O O O Si Si Si O Si O O Si O O O O O O O O Si O Si O O Si Si O Si O Si Si O Si O O O Hf O O Hf O O Hf O O O Hf O O Hf Hf Hf O O Hf Hf O O O Hf Hf O O O O O O O Hf O Hf Hf Hf O O O O O O O Hf O O Hf O O Hf O Hf O O O Hf Hf O Hf O O O O O O O O Hf Hf O Sc V Sc O O O V O Sc O Sc O Sc O O O O Sc O O O O", "tags": "1001110110101101100000101001101011100010000010100111001000101100001101112212211111121222211122112122221221111212122211112211211111112121122221211111111111111111111111", "positions_angstrom": [[5.593, 6.056, 11.312], [8.244, 7.063, 5.128], [1.873, 1.411, 6.947], [3.704, 3.176, 12.198], [0.812, 5.333, 11.884], [2.417, 6.039, 10.009], [1.326, 9.439, 7.216], [7.173, 6.144, 10.947], [9.804, 2.685, 9.574], [7.905, 9.722, 8.423], [3.241, 3.022, 15.876], [9.821, 8.393, 6.406], [7.59, 7.685, 11.22], [2.124, 3.239, 12.706], [4.308, 3.884, 6.336], [2.973, 10.056, 12.29], [5.978, 2.987, 9.805], [9.495, 9.501, 8.753], [7.973, 9.884, 5.213], [5.726, 4.216, 5.613], [7.394, 2.097, 5.48], [3.8, 10.243, 7.441], [9.874, 3.553, 12.918], [7.485, 3.846, 7.53], [7.412, 5.839, 9.378], [7.238, 3.66, 5.917], [0.405, 1.994, 6.696], [0.564, 2.847, 10.628], [7.992, 5.167, 11.939], [1.698, 5.361, 7.683], [4.578, 7.126, 11.973], [2.68, 9.256, 8.064], [3.682, 3.704, 10.665], [2.666, 9.077, 11.079], [8.649, 1.79, 10.188], [7.784, 0.582, 7.543], [1.443, 4.853, 6.153], [3.001, 4.612, 5.642], [4.631, 1.87, 12.487], [8.394, 4.509, 5.138], [8.338, 4.94, 8.388], [3.43, 1.327, 7.337], [1.965, 6.646, 8.622], [0.536, 7.417, 8.679], [7.541, 9.267, 11.332], [4.382, 4.26, 7.94], [9.384, 4.238, 9.375], [0.031, 8.687, 7.809], [7.431, 8.528, 7.385], [2.36, 9.696, 9.612], [4.005, 8.136, 10.828], [6.388, 10.12, 12.138], [0.649, 3.451, 6.06], [0.347, 5.81, 5.349], [7.133, 9.881, 9.827], [4.195, 2.248, 6.249], [9.213, 5.822, 5.664], [9.158, 5.789, 7.291], [4.331, 4.022, 16.548], [9.852, 1.128, 5.816], [3.192, 6.27, 12.454], [0.701, 3.694, 11.994], [8.248, 0.815, 5.989], [3.086, 7.684, 8.004], [8.273, 8.459, 5.97], [10.147, 2.132, 8.092], [1.879, 6.44, 11.46], [4.495, 3.286, 9.286], [3.798, 1.894, 8.809], [8.788, 4.737, 13.295], [1.467, 7.997, 11.482], [9.522, 5.945, 14.04], [9.311, 0.689, 21.447], [5.388, 9.525, 22.148], [1.165, 4.642, 15.14], [4.114, 2.383, 23.346], [5.587, 5.846, 21.835], [8.28, 7.838, 18.364], [9.698, 7.611, 20.934], [9.751, 3.848, 19.009], [6.513, 8.637, 17.156], [2.144, 9.812, 16.858], [10.191, 5.573, 19.768], [3.007, 7.408, 23.092], [7.785, 9.34, 15.098], [1.219, 4.059, 21.653], [5.481, 2.313, 21.805], [7.941, 0.646, 22.984], [0.55, 6.055, 21.635], [5.59, 9.117, 19.966], [4.35, 7.605, 17.887], [3.09, 8.191, 16.367], [2.767, 4.062, 22.955], [3.568, 9.363, 23.541], [9.103, 3.526, 21.114], [7.261, 6.692, 20.733], [0.149, 2.257, 21.912], [4.566, 0.39, 19.383], [6.186, 7.794, 22.637], [7.036, 5.633, 23.333], [3.973, 3.966, 21.31], [6.501, 4.031, 21.428], [5.466, 2.239, 19.742], [8.901, 9.167, 22.946], [1.313, 8.003, 22.183], [7.798, 4.751, 16.525], [0.57, 2.438, 19.844], [6.004, 2.869, 13.95], [1.535, 0.127, 18.488], [8.162, 7.267, 22.507], [4.411, 9.382, 15.325], [9.31, 2.316, 23.465], [7.806, 3.656, 18.495], [1.636, 2.392, 23.518], [1.737, 5.817, 23.396], [1.291, 0.4, 21.977], [2.22, 5.784, 20.212], [6.349, 7.448, 18.902], [9.312, 3.183, 16.48], [5.857, 3.546, 16.092], [10.398, 9.496, 21.384], [4.041, 7.436, 21.434], [4.139, 3.982, 18.196], [5.969, 4.149, 19.2], [6.325, 10.203, 23.723], [6.006, 10.298, 16.198], [5.067, 5.933, 19.798], [2.843, 1.614, 19.099], [9.886, 8.078, 16.556], [3.207, 7.387, 19.477], [2.404, 3.632, 19.597], [9.572, 5.546, 17.315], [8.073, 3.959, 22.831], [0.141, 9.43, 19.365], [6.604, 0.584, 21.419], [1.253, 3.986, 18.024], [4.048, 5.5, 15.952], [6.835, 2.398, 23.314], [9.466, 5.692, 22.843], [3.991, 0.586, 21.47], [4.192, 5.674, 23.354], [10.163, 7.316, 18.644], [2.866, 0.782, 23.116], [4.945, 0.636, 17.53], [4.66, 9.978, 13.293], [9.282, 1.45, 16.378], [1.308, 3.087, 16.264], [2.939, 9.48, 19.491], [7.697, 6.686, 15.732], [7.358, 2.169, 12.685], [8.115, 8.166, 16.346], [5.073, 7.983, 13.199], [6.857, 1.594, 10.811], [6.518, 5.635, 17.81], [2.892, 5.312, 14.396], [7.877, 0.784, 16.986], [8.024, 0.365, 13.523], [4.46, 4.136, 13.34], [0.349, 1.264, 17.166], [8.834, 9.881, 12.039], [9.471, 1.113, 14.757], [0.179, 6.362, 15.531], [2.035, 7.132, 15.042], [6.082, 0.937, 14.537], [7.658, 4.176, 14.392], [1.667, 7.37, 18.047]]}, "run_times": ["melt and quench of 2 cells with the learned potential PET-MAD, 64 runs (166 atoms): 2,687 to 6,491 s each on 4 vCPUs (AMD EPYC, Intel Xeon).", "r²SCAN relaxation, 128 runs (166 atoms): 112 to 1,077 s each on 16 vCPUs (AMD EPYC, Intel Xeon).", "HSE06 single point, 4 runs (166 atoms): 555 to 1,062 s each on 16 vCPUs (AMD EPYC, Intel Xeon)."]}